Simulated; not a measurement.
{"formula": "SrCdInBr5", "space_group": "C2/c", "property": "Bader charges", "method": {"name": "r²SCAN+rVV10, with Bader's analysis of the density", "program": "our DFT code", "known_error": "In our tests on over 100 crystals, our DFT code's and VASP's mean charges of an element differed by 0.01 e in the median, and by about 0.3 e at most, in perchlorates, where our DFT code's match a calculation with all the electrons."}, "notes": ["Sites are numbered by element in the order of the structure's list, and are given only where an element's atoms differ by 0.05 e or more.", "A Bader charge is not an oxidation state: in a salt it's usually smaller, and in an alloy it also counts how the atoms share the space.", "Our own script averages the atoms' charges, and gives any maximum of the density on a bond between two like atoms of a non-metal or metalloid to those atoms.", "The remaining notes are on the crystal's structure and ground state.", "The gap of a halide in r²SCAN+rVV10 is typically 25 to 35% too narrow, by our tests."], "values": {"mean_charges_e": {"Sr": 1.59, "Cd": 1.04, "In": 0.77, "Br": -0.68}, "charges_of_unlike_sites_e": {"Br1": -0.77, "Br2": -0.66, "Br3": -0.66}, "mean_basin_volumes_Å3": {"Sr": 19.6, "Cd": 21.3, "In": 34.1, "Br": 42.5}}, "structure": {"cell": {"a": 9.474, "b": 12.765, "c": 10.364, "beta": 112.01}, "sites": [["Sr", "4a", 0, 0, 0], ["Cd", "4e", 0, 0.3244, 0.25], ["In", "4e", 0, 0.6513, 0.25], ["Br", "4e", 0, 0.8907, 0.25], ["Br", "8f", 0.1417, 0.2086, 0.129], ["Br", "8f", 0.1764, 0.4328, 0.4635]], "relaxed_in": "r²SCAN+rVV10", "starting_structure": "a calculated one from the Alexandria database"}, "ground_state": {"method": "r²SCAN+rVV10", "program": "our DFT code", "energy_above_hull_meV_per_atom": 89, "magnetic_order": "none"}, "run_times": {"this_property": ["Our DFT code, r²SCAN+rVV10 single point with Bader charges (16 atoms, 84 k-points): 21 s on 16 vCPUs (Intel Xeon)."]}}